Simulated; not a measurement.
{"formula": "LiCl5", "space_group": "Cm", "property": "effective masses", "method": {"name": "r²SCAN+rVV10 without spin–orbit coupling or phonons, as the bare bands' conductivity masses, averaged over each edge's carriers at 300 K", "program": "The DFT code and BoltzTraP2 26.3.1", "known_error": "We have no test on bands as narrow as its holes', whose masses depend strongly on the functional, and whose real carriers often hop as small polarons, while in our tests the electrons' masses of 12 semiconductors were 8% off HSE06's."}, "notes": ["The layers lie in the ab plane.", "A carrier's mass is the harmonic mean over directions.", "The distance to the next band is the least at one k-point, among the states within 0.1 eV of the edge.", "Coordinates of k are in the reciprocal axes of the conventional cell.", "The remaining notes are on the crystal's structure and ground state.", "The gap of a halide in r²SCAN+rVV10 is typically 25 to 35% too narrow, by our tests."], "caution": "The crystal's structure or ground state is in some doubt; see the notes after the results.", "structure": {"cell": {"a": 6.715, "b": 3.842, "c": 11.444, "beta": 98.04}, "sites": [["Li", "2a", 0, 0, 0], ["Cl", "2a", 0.2439, 0, 0.55], ["Cl", "2a", 0.4141, 0, 0.709], ["Cl", "2a", 0.44, 0, 0.3407], ["Cl", "2a", 0.5356, 0, 0.1779], ["Cl", "2a", 0.6567, 0, 0.9454]], "relaxed_in": "r²SCAN+rVV10", "starting_structure": "a calculated one from the Alexandria database"}, "values": {"electron_mass_mₑ": 1.3, "electron_masses_by_direction_mₑ": {"at 2° from c": 0.49, "along b": 6.5, "at 2° from the normal to the bc plane": 8.3}, "electron_mass_within_layers_mₑ": 6.8, "electron_density_of_states_mass_mₑ": 2.8, "effective_density_of_conduction_states_at_300_K_per_cm3": 1.2e+20, "conduction_bottom_at": "Γ", "distance_to_the_next_conduction_band_eV": 0.93, "hole_mass_mₑ": 3.4, "hole_masses_by_direction_mₑ": {"along b": 1.3, "at 2° from the normal to the ab plane": 9.5, "at 2° from a": 29}, "hole_mass_within_layers_mₑ": 2.6, "hole_density_of_states_mass_mₑ": 5.2, "effective_density_of_valence_states_at_300_K_per_cm3": 3e+20, "valence_top_at": "zone-boundary point k = (1, 0, −0.5)", "distance_to_the_next_valence_band_eV": 0.35}, "ground_state": {"method": "r²SCAN+rVV10", "program": "dft", "energy_above_hull_meV_per_atom": 41, "magnetic_order": "none"}, "notes_on_the_results": {"notes": ["The remaining notes are on the crystal's structure and ground state.", "The crystal's relaxation moved far from the starting structure."]}, "run_times": {"this_property": ["r²SCAN+rVV10 single point with band energies (6 atoms, 72 k-points, bands at 102 k-points): 16 s on 4 vCPUs (AMD EPYC).", "r²SCAN+rVV10 single point with band energies, 4 runs (6 atoms, 72 k-points): from 7 s (bands at 258 k-points) to 8 s (bands at 320 k-points) on 16 vCPUs (AMD EPYC), summing to 31 s.", "BoltzTraP2, band interpolation and Boltzmann transport (6 atoms, 3 bands, 620 irreducible k-points): 7 s on 4 vCPUs (Intel Xeon).", "Together these used 9.8 vCPU-minutes."]}}